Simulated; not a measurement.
{"formula": "MgGa2Te4", "space_group": "R-3m", "property": "dielectric response", "method": {"name": "r²SCAN perturbation theory for the field, and r²SCAN+rVV10 finite displacements for the vibrations, at 0 K", "program": "dft", "known_error": "In our tests against measurements, in r²SCAN, electronic permittivities were typically 5% off (81 crystals)."}, "notes": ["The remaining notes are on the crystal's structure and ground state.", "With spin–orbit coupling a gap in r²SCAN+rVV10 is usually too narrow, so it needn't be nearer the real one than the gap without."], "caution": "Some of these results are doubtful; see the notes after them.", "structure": {"cell": {"a": 4.217, "c": 41.854}, "sites": [["Mg", "3a", 0, 0, 0], ["Ga", "6c", 0, 0, 0.2365], ["Te", "6c", 0, 0, 0.1251], ["Te", "6c", 0, 0, 0.2969]], "relaxed_in": "r²SCAN+rVV10", "starting_structure": "a guess, made by putting other elements into a known structure and scaling its cell"}, "values": {"static_permittivity": null, "electronic_permittivity": null, "ionic_permittivity": null, "refractive_index": null, "principal_refractive_indices": null, "birefringence": null, "reflectance_below_the_gap": null, "electronic_polarisability_Å3_per_formula_unit": null, "static_permittivity_tensor": null, "electronic_permittivity_tensor": null, "born_charges_e": null, "infrared_active_frequencies_cm-1": null, "permittivity_that_each_adds": null, "other_optical_frequencies_cm-1": null, "highest_polar_longitudinal_frequency_cm-1": null}, "ground_state": {"method": "r²SCAN+rVV10", "program": "dft", "energy_above_hull_meV_per_atom": 27, "magnetic_order": "none"}, "notes_on_the_results": {"notes": ["The numbers that follow are only as calculated, and are too unsure to count as results. In r²SCAN+rVV10 the least direct gap is only 0.29 eV, under our limit of 0.3 eV, below which the response to a field may not be converged.", "Electronic permittivity ε∞, with the ions held: 8.65 in the plane of a and b and 8.28 along c, with a mean of 8.52. Well below the gap and above the vibrations, the mean gives a refractive index of 2.920, and the birefringence is 0.063, with the lower index for a field along c. The least direct gap is only 0.29 eV in r²SCAN+rVV10, whose gaps are usually too narrow, so the electronic permittivity and the figures that grow with it may be too large. In our tests r²SCAN's ε∞ was 7% above measurement in GaAs, but 29% in Cu₂O, whose band edge has d states.", "Born charges in e, as means over directions: Mg +2.23 (principal values +1.83, +2.43 and +2.43), Ga +2.42 (principal values +2.00, +2.63 and +2.63), Te1 −1.92 (principal values −2.47, −2.47 and −0.81), Te2 −1.62 (principal values −2.11, −1.37 and −1.37).", "Static permittivity, with the ions free and the cell held: 12.2 in the plane of a and b and 9.50 along c, with a mean of 11.3. Of the 2.81 that the ions add to the mean permittivity, 1.58 comes from the vibration at 161 cm⁻¹ (kinetic energy 64% Ga and 35% Te), 0.80 from that at 238 cm⁻¹ (90% Mg and 10% Te) and 0.40 from that at 250 cm⁻¹ (44% Mg, 31% Ga and 25% Te). The polar vibrations' mean frequency, weighted by what each adds and taken over inverse squares, is 185 cm⁻¹. That leaves out those under 161 cm⁻¹, which together add only 0.02.", "Optical vibrations at Γ, without the longitudinal shift, in cm⁻¹: 29* (×2), 29 (×2), 67, 76 (×2), 125*, 146, 161 (×2), 161* (×2), 238* (×2), 250*, 257*, 264. Those marked * are infrared-active. The lowest optical vibration's kinetic energy is 79% Te and 15% Ga, and the highest one's 74% Ga and 26% Te. With the field that a long polar wave brings, the highest frequency in any direction is 268 cm⁻¹, and that vibration's kinetic energy is 39% Mg, 36% Ga and 25% Te.", "Spin–orbit coupling closes the gap in r²SCAN+rVV10, so these values, which leave it out, may be far off.", "The remaining notes are on the crystal's structure and ground state.", "The crystal lies 27 meV per atom above another structure of this formula, one built by analogy with a form of ZnGa₂Te₄, in space group I-4.", "In r²SCAN+rVV10, a gap as narrow as this crystal's is often half the real one, or less."]}, "run_times": {"this_property": ["r²SCAN+rVV10 finite-difference Γ-point phonons with their ground state (7 atoms, 196 k-points): 37 s on 16 vCPUs (Intel Xeon).", "r²SCAN DFPT permittivity and Born charges with their ground state (7 atoms, 196 k-points, further k-points of its own for the field's response): 60 s on 16 vCPUs (Intel Xeon).", "Together these used 26 vCPU-minutes."]}}